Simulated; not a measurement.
{"step": "HCHO* → HCO* + H*", "covered_by": "O*, 12 in the cell, or 11.8 a nm²", "face": "Ru(0001)", "about": "Part of a network of reactions for the thermal atomic layer deposition of Ru on itself. The slab was cut from the crystal at rev-vdW-DF2's lattice (a = 2.711, c = 4.276 Å), and is 6.4 Å thick, with its lowest 50% of atoms held. In rev-vdW-DF2's tests of this slab with Cl, CO and an adatom, a finer k-mesh than the energies' moved an energy of adsorption by up to 0.01 eV (0.5%), a wider cell (where the site was the same) by 0.01 eV (0.6%), and more held layers by 0.07 eV (3.3%), where the percentages are of those energies' mean size.", "method": "Plane-wave PAW DFT in our DFT code. rev-vdW-DF2 made the structures and vibrations, from starts that learned potentials proposed, and r²SCAN+rVV10, optB88-vdW and RPBE are single points on those structures. optB88-vdW is close kin to rev-vdW-DF2, so their agreement shows little. RPBE has no dispersion, so it binds large fragments too weakly, to the slab and to each other. A star marks what is adsorbed. Energies are electronic, with no zero-point energy unless they say so. PET-MAD ran with D3 dispersion. The slab is Ru64, with its lowest 32 atoms held, in a cell of 1.02 nm² by 22.5 Å, with a dipole correction. Its k-mesh is 2×2 shifted for structures and 3×3 shifted for energies, which are extrapolated from a Gaussian smearing of 0.2 eV. Each energy had a search for lower electronic states. rev-vdW-DF2's also tested for a magnet, and the other methods have spin only where it found one. In a bond or a structure the slab's atoms are marked (s) and the layer's (l), and z is from the slab's highest atom under the layer alone. Atoms count as bonded within 1.22 times the sum of their covalent radii plus 0.1 Å, and hollows of different stacking aren't told apart. Wavenumbers are with the slab held still, so by the reduced mass the stretch of a bond to one of its atoms is too low, by up to about half where that atom is much the lighter. The layer is held still too, so the stretch of a heavy atom's bond to one of its light atoms can be several times too low. The layer's copies are spectators, and whatever the equation names is added to them. Every structure has that same count, which stay whole on the slab but are arranged anew, and its energy is taken against the layer alone, as its own search arranged it, which needn't be the lowest way. What is added can squeeze the spectators into the rest of a small cell, which can cost more than on a wide face at this coverage. Only a metal atom that is added, bare or in a complex, may bond to spectators, and not if one of its ligands is their like. Any other bond to one counts as another species, and so as another step. Whether such a layer would form, or last at a process's temperature, isn't tested here. Each reactant and product is at its lowest found, in a cell of its own with the whole layer.", "the_layer_alone_in_rev-vdW-DF2": {"copies_by_their_bonds": {"O to 3 Ru": 12}}, "search": "The learned potential PET-MAD began 18 scans and 40 guesses with the bonds half made, tried tops in 64 further arrangements of the spectators, and refined the lowest. DFT tried 3 of its lowest paths, and a lower one may exist. Moves between sites, of the spectators too, are taken to be faster than the step.", "known_errors": ["Against 15 barriers of small molecules on Ru, Rh, Ir and NiAl, derived from measurements (three are those of functionals that match molecular beams, one of them RPBE), the mean absolute error was 0.41 eV (46% of the mean size) in rev-vdW-DF2, 0.50 (55%) in r²SCAN+rVV10, 0.35 (39%) in optB88-vdW and 0.16 (18%) in RPBE. On average rev-vdW-DF2 put the 7 from the gas 0.56 eV (77%) too low, the 5 splittings on the surface 0.29 eV (31%) too low and the 3 recombinations 0.28 eV (22%) too high. In rev-vdW-DF2, 29 differences between them of over 0.2 eV (0.87 on average) were 58% off, and 86% had the right sign. So rev-vdW-DF2 missed our pass mark (0.2 eV and 25%, with differences under 50% off and 85% right in sign). RPBE met it. Trends between faces are barely tested. No measured case had a halogen, a precursor or a large ligand, or was on Mo or a silicide.", "That check is of clean faces. Among spectators only two values were checked, water's binding among O on Ru and CO's barrier to burning among O on Rh (with 0.44 of a layer, against the measured 0.5), and the mean absolute error was 0.18 eV (20% of the mean size) in rev-vdW-DF2, 0.33 (37%) in r²SCAN+rVV10, 0.18 (21%) in optB88-vdW and 0.27 (30%) in RPBE. These are too few for a pass.", "A lower arrangement may exist. A fragment that is no step's reactant has seldom had such a start.", "Of 161 random states and tops on covered faces, a search twice as long from another seed found one lower by over 0.1 eV for 29 (18%), by 1.12 eV at most, and only a higher one for 25. It found one for 1 of the 2 that had none.", "In 14 random cases with no spin in the narrower cells, VASP's r²SCAN+rVV10 gave the saddles' heights over their two ends within 0.008 eV of this program's on average (1.0% of their mean size), and 0.04 eV at worst."], "outcome": "The top is a saddle that was converged on DFT's forces, with a negative curvature along its mode. DFT relaxations from its two sides gave the structures before and after it. Those could stop at 0.05 eV/Å, so either may be a shelf and no true minimum.", "top_above_the_reactants_eV": {"covered": {"rev-vdW-DF2": 0.64, "r²SCAN+rVV10": 0.64, "optB88-vdW": 0.71, "RPBE": 0.63, "range": "0.08 eV, 12% of their mean size (0.07 eV without RPBE)"}, "clean": {"rev-vdW-DF2": 0.13, "r²SCAN+rVV10": 0.1, "optB88-vdW": 0.21, "RPBE": 0.14}}, "top_above_the_free_molecule_eV": {"covered": {"rev-vdW-DF2": 0.13, "r²SCAN+rVV10": -0.15, "optB88-vdW": 0.25, "RPBE": 1.09, "range": "1.24 eV, 306% of their mean size (0.40 eV without RPBE)", "signs": "differ"}, "clean": {"rev-vdW-DF2": -1.27, "r²SCAN+rVV10": -1.51, "optB88-vdW": -1.15, "RPBE": -0.45}}, "top_above_the_products_eV": {"covered": {"rev-vdW-DF2": 0.69, "r²SCAN+rVV10": 0.72, "optB88-vdW": 0.67, "RPBE": 0.65, "range": "0.07 eV, 10% of their mean size (0.05 eV without RPBE)"}, "clean": {"rev-vdW-DF2": 0.55, "r²SCAN+rVV10": 0.6, "optB88-vdW": 0.54, "RPBE": 0.51}}, "reaction_energy_eV": {"covered": {"rev-vdW-DF2": -0.05, "r²SCAN+rVV10": -0.08, "optB88-vdW": 0.04, "RPBE": -0.02, "range": "0.12 eV, of values near zero (0.12 eV without RPBE)", "signs": "differ"}, "clean": {"rev-vdW-DF2": -0.42, "r²SCAN+rVV10": -0.5, "optB88-vdW": -0.33, "RPBE": -0.37}}, "rise_of_the_top_from_the_clean_face_eV": {"rev-vdW-DF2": 1.4, "r²SCAN+rVV10": 1.36, "optB88-vdW": 1.4, "RPBE": 1.54, "range": "0.18 eV, 13% of their mean size (0.04 eV without RPBE)", "signs": "agree"}, "rates": {"about": "By transition-state theory, at kT/h over the highest in free energy of the top and the two sides, with no tunnelling, diffusion or count of equivalent paths. Where two fragments meet, a constant is per site, and is to be multiplied by both coverages. The adsorbate's atoms vibrate harmonically on a rigid slab, with imaginary modes and those under 50 cm⁻¹ raised to that, which understates the entropy of what is loosely bound. They leave out the layer's own vibrations and the entropy of its arrangements.", "°C": [200, 300, 400], "forward": {"rev-vdW-DF2_zero_point_change_to_the_top_eV": -0.16, "rev-vdW-DF2_prefactor_over_the_top_at_300_°C_per_s": "1.7e+13", "log10_rate_constant_per_s": {"rev-vdW-DF2": [8.0, 9.0, 9.7], "r²SCAN+rVV10": [8.1, 9.1, 9.8], "optB88-vdW": [7.3, 8.4, 9.2], "RPBE": [8.1, 9.1, 9.8], "range": [0.8, 0.7, 0.6], "range_without_RPBE": [0.8, 0.7, 0.6]}}, "backward": {"rev-vdW-DF2_zero_point_change_to_the_top_eV": -0.02, "rev-vdW-DF2_prefactor_over_the_top_at_300_°C_per_s": "1.6e+13", "log10_rate_constant_per_s": {"rev-vdW-DF2": [6.0, 7.3, 8.2], "r²SCAN+rVV10": [5.7, 7.0, 8.0], "optB88-vdW": [6.2, 7.5, 8.4], "RPBE": [6.4, 7.6, 8.5], "range": [0.7, 0.6, 0.5], "range_without_RPBE": [0.5, 0.5, 0.4]}}, "from_the_gas": {"about": "Of an ideal gas that is trapped at every collision, and then either leaves or takes this step, on 15 sites a nm². It assumes a free way to where the path begins, which may be a ready hole in the layer, so the real chance may be orders of magnitude lower.", "collisions_per_site_and_s_at_10_Pa": [15000.0, 13000.0, 12000.0], "log10_chance_per_collision_if_the_way_in_is_free": {"rev-vdW-DF2": [-5.3, -5.0, -4.8], "r²SCAN+rVV10": [-2.3, -2.6, -2.7], "optB88-vdW": [-6.5, -6.0, -5.7], "RPBE": [-15.5, -13.5, -12.0], "range": [13.2, 10.9, 9.3], "range_without_RPBE": [4.2, 3.4, 3.0]}}}, "in_rev-vdW-DF2": {"apart": {"HCHO*": "C to 1 Ru; O to 2 Ru", "HCO*": "C to 3 Ru; O to 1 Ru", "H*": "H to 3 Ru"}, "along_the_path": {"before": {"eV_against_the_top_on_the_structures_mesh": -0.1, "parting_C1–H3_Å": 1.23, "bonded": "C to 2 Ru; H to 1 Ru; O to 1 Ru"}, "top": {"eV_against_the_top_on_the_structures_mesh": 0.0, "parting_C1–H3_Å": 1.68, "bonded": "C to 2 Ru; H to 1 Ru; O to 1 Ru"}, "after": {"eV_against_the_top_on_the_structures_mesh": -0.36, "parting_C1–H3_Å": 2.43, "bonded": "C to 1 Ru; H to 3 Ru; O to 1 Ru"}}, "at_the_top": {"bonds_to_the_slab_Å": {"C1–Ru(s)": [2.12, 2.29], "H3–Ru(s)": [1.66], "O4–Ru(s)": [2.11]}, "own_bonds_Å": {"C1–H2": 1.1, "C1–O4": 1.28}, "bader_charge_e": -0.39, "bader_charges_e": {"C1": 0.55, "H2": 0.11, "H3": -0.06, "O4": -0.98}, "work_function_eV": {"the_layer_alone": 6.48, "with_it": 6.28}, "wavenumbers_cm-1": "468i 164 230 300 368 566 631 917 1190 1291 1844 2933", "to_the_nearest_spectators_Å": ["O4–O(l) 2.51", "C1–O(l) 2.79", "H3–O(l) 2.85"], "structure_Å": "C1 0.00 0.00 1.68; H2 -0.70 -0.26 2.49; H3 0.41 -1.62 1.51; O4 1.08 0.61 1.99; Ru(s) 0.45 -1.35 -0.12; Ru(s) -0.84 0.92 -0.04; Ru(s) 1.76 0.94 0.02; O(l) 3.16 1.75 1.16; O(l) -2.16 1.71 1.22; O(l) -2.13 -2.87 1.22"}}, "notes": ["In RPBE the reactant lies above the free molecule at this structure, so barriers and rates from that state mean little there."], "doubts": ["The barrier to getting through the layer from the gas has no estimate here, and may be what limits this step.", "Some of these results are doubtful; see the notes after them."], "notes_on_the_results": {"doubts": ["In rev-vdW-DF2 2 of 5 starts of HCO* on the clean face didn't stay as they were. The lowest of those became CO* + H*, 1.00 eV below the given state, which may be short-lived."]}, "run_times": ["a search for a fragment's layers with the learned potential PET-MAD (82 atoms): 707 s on 16 vCPUs (AMD EPYC).", "anneals by molecular dynamics, and relaxations with a learned potential, and not DFT (76 atoms): 113 s on one shared H100.", "relaxations with a learned potential, and not DFT (76 atoms): 1 s on one shared H100.", "rev-vdW-DF2 relaxation of a slab in our DFT code, 4 runs (76 atoms): 34 to 38 s each on 16 vCPUs (AMD EPYC).", "rev-vdW-DF2 single point on a slab in our DFT code, with a search for lower electronic states, 3 runs (76 to 80 atoms): 17 to 572 s each on 16 vCPUs (AMD EPYC, Intel Xeon).", "a search for a fragment's poses with the learned potential PET-MAD (68 atoms): 86 s on 16 vCPUs (AMD EPYC).", "a search for a step's saddles with the learned potential PET-MAD, 2 runs (68 to 80 atoms): 425 to 845 s each on 16 vCPUs (AMD EPYC, Intel Xeon).", "a search for a fragment's poses among spectators with the learned potential PET-MAD (80 atoms): 312 s on 16 vCPUs (AMD EPYC).", "rev-vdW-DF2 search for a saddle and its ends in our DFT code, with the learned potential PET-MAD choosing the steps (80 atoms): 553 s on 16 vCPUs (AMD EPYC).", "r²SCAN+rVV10 single point on a slab in our DFT code, with a search for lower electronic states, 2 runs (76 to 80 atoms): 132 to 153 s each on 16 vCPUs (AMD EPYC).", "optB88-vdW single point on a slab in our DFT code, with a search for lower electronic states, 2 runs (76 to 80 atoms): 44 to 104 s each on 16 vCPUs (AMD EPYC).", "RPBE single point on a slab in our DFT code, with a search for lower electronic states, 2 runs (76 to 80 atoms): 33 to 122 s each on 16 vCPUs (AMD EPYC, Intel Xeon).", "rev-vdW-DF2 force constants of an adsorbate by finite differences in our DFT code (80 atoms): 719 s on 16 vCPUs (Intel Xeon)."]}